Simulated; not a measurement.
{"formula": "MnIrZn2", "space_group": "Fm-3m", "property": "relaxed structure and formation energy", "method": {"name": "r²SCAN", "program": "dft", "known_error": "On magnetic metals in our tests, it missed measured formation enthalpies by 0.08 eV per atom and volumes by 2% on average. Its competing phases and elements may have used any of our builds. Put on one zero, their energies agreed within 0.13 meV per atom in nine of ten, but about one magnetic run in fifty ended in another state."}, "notes": ["A learned potential took the relaxation's first steps, and DFT finished it. No distortion of lower symmetry was looked for, except any that an order of spins or orbitals brings, so the crystal may be unstable against one.", "The values with spin–orbit coupling rest on a further run, with no atom moved and the spins started along c. All the others leave it out.", "The hull is built from a list of measured and predicted phases of these elements, in the same method. Most of those were relaxed by a learned potential and then loosely by DFT, which in a few left the potential's cell as it was.", "In our tests the cohesive energies of 22 transition metals missed by 0.4 eV per atom on average, and a compound carries its elements' errors in proportion.", "The states at the Fermi level are averaged over about 0.1 eV.", "The formation energy is relative to antiferromagnetic δ-Mn (lower in r²SCAN than its usual form), fcc Ir and hcp Zn.", "Our list of phases has no other structure of this formula, so none was compared.", "r²SCAN can give a metal moments that are too large, or that the real one lacks, and can choose the wrong order."], "caution": "Some of these results are doubtful; see the notes after them.", "values": {"formation_energy_eV_per_atom": -0.317, "energy_above_hull_meV_per_atom": 0, "cohesive_energy_eV_per_atom": 3.64, "band_gap_eV": 0.0, "states_at_fermi_level_per_eV_per_atom": 0.25, "unenhanced_sommerfeld_coefficient_mJ_per_K2_per_mol_of_atoms": 0.6, "density_g_per_cm3": 11.45, "volume_Å3_per_atom": 13.7, "magnetic_order": "antiferromagnetic", "kind_of_order_is_decided_in_this_method": true, "net_moment_μB_per_formula_unit": 0.0, "formation_energy_with_spin_orbit_eV_per_atom": -0.308, "band_gap_with_spin_orbit_eV": 0.0, "states_at_fermi_level_with_spin_orbit_per_eV_per_atom": 0.26, "dimensions_of_bonding": 3, "is_polar": false, "nearest_neighbours_Å": {"Ir–Zn": 2.61, "Mn–Zn": 2.61}, "neighbours": {"Mn": "8 Zn at 2.61 Å and 6 Ir at 3.01 Å", "Ir": "8 Zn at 2.61 Å and 6 Mn at 3.01 Å", "Zn": "4 Mn at 2.61 Å, 4 Ir at 2.61 Å and 6 Zn at 3.01 Å"}, "lowest_mixture_of_other_formulas": [{"formula": "IrZn4", "space_group": "C2/c", "share_of_atoms": 0.625, "formation_energy_eV_per_atom": -0.25, "structure_is_by_analogy": true}, {"formula": "Mn2Ir", "space_group": "Cmcm", "share_of_atoms": 0.375, "formation_energy_eV_per_atom": -0.408, "structure_is_from": "Alexandria"}], "energy_above_that_mixture_meV_per_atom": -8}, "structure": {"cell": {"a": 6.03}, "sites": [["Mn", "4a", 0, 0, 0], ["Ir", "4b", 0.5, 0.5, 0.5], ["Zn", "8c", 0.25, 0.25, 0.25]], "relaxed_in": "r²SCAN", "before_relaxation": {"source": "a calculated one from the Open Quantum Materials Database", "space_group": "Fm-3m", "cell": {"a": 6.027}, "sites": [["Mn", "4a", 0, 0, 0], ["Ir", "4b", 0.5, 0.5, 0.5], ["Zn", "8c", 0.25, 0.25, 0.25]]}}, "notes_on_the_results": {"notes": ["The relaxed crystal is itself among the listed phases, one built by analogy.", "In its magnetic order, a distortion strains the crystal by up to 0.3%, which is averaged out in the structure that is given."]}, "run_times": {"relaxation_and_ground_state": ["The learned potential PET-OMat, first guess at the structure, which DFT may not use (4 atoms): 8 s on 4 vCPUs (Intel Xeon).", "r²SCAN single point, 7 runs (spin-polarised): from 4 s (4 atoms, 6×6×6 k-mesh) to 20 s (8 atoms, 864 k-points) on 4 vCPUs (Intel Xeon), summing to 72 s.", "r²SCAN relaxation (4 atoms, 9×9×9 k-mesh, spin-polarised, 5 steps): 8 s on 4 vCPUs (Intel Xeon).", "r²SCAN relaxation, 3 runs (spin-polarised): from 8 s (4 atoms, 16×16×16 k-mesh, 4 steps) to 22 s (16 atoms, 200 k-points, 5 steps) on 16 vCPUs, summing to 39 s.", "r²SCAN single point with band energies (8 atoms, 864 k-points, bands at 213 k-points, spin-polarised): 15 s on 16 vCPUs (Intel Xeon).", "r²SCAN single point with density of states (8 atoms, 196 k-points, 1,568-point k-mesh for the density of states, spin-polarised): 11 s on 16 vCPUs (Intel Xeon).", "r²SCAN+SOC single point with density of states (8 atoms, 196 k-points, 1,568-point k-mesh for the density of states): 77 s on 16 vCPUs (Intel Xeon).", "Together these used 44 vCPU-minutes."]}}